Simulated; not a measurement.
{"formula": "Cu3SbF12", "space_group": "Im-3m", "property": "orbital make-up of the electronic states", "method": {"name": "r²SCAN, with Löwdin's projections of the states", "program": "our DFT code", "known_error": "In our tests on 61 crystals, our DFT code and VASP agreed within 0.05 eV on a centre and 1 point on a share nine times in ten, but another choice of orbitals often changes a share by 10 to 60% of itself, and typically moves a centre by 0.1 eV, or by 0.3 for an early metal's d and 0.7 for a metal's p."}, "notes": ["Our DFT code projects the states on free atoms' orbitals, made orthogonal by Löwdin's method, and our own script averages over energy, so counts and shares are approximate.", "A shell's centre is the mean energy of the middle 80% of its filled states, over all its element's atoms, and its marks are the means around their 10% and 90% points. Its count includes its share of the bonds, so a formally empty shell has one too.", "What a shell has below the lowest energy that is counted, as in the 2s bands of N, O and F, is left out, so its count can be short.", "Energies are from the Fermi level, and states are counted down to −12 eV, or −17 for Sb 5s. A shell may have gaps between its marks, so its centre is a mean and needn't be a level. Weight in a distant band can pull a mark far out, and the centre too.", "Densities of states are of both spins, and are converged to about 5%, except beside narrow peaks and in dips. Those at the Fermi level are averaged over about 0.1 eV, so beside a steep edge they take in its tail.", "The rest of the states lies in shells that aren't named, such as most elements' outer s, or in no orbital, as between the atoms. Most metals' empty p shells aren't projected on, so their neighbours' counts and shares take in part of that weight.", "These states are calculated without spin–orbit coupling, which would split Sb 5p.", "The remaining notes are on the crystal's structure and ground state.", "Without a U, r²SCAN can turn an insulating oxide or halide with moments into a metal.", "r²SCAN can give a metal moments that are too large, or that the real one lacks, and can choose the wrong order."], "structure": {"cell": {"a": 7.748}, "sites": [["Cu", "6b", 0, 0.5, 0.5], ["Sb", "2a", 0, 0, 0], ["F", "12d", 0.25, 0, 0.5], ["F", "12e", 0.242, 0, 0]], "relaxed_in": "r²SCAN", "starting_structure": "a calculated one from the Materials Project"}, "values": {"filled_shells": {"Cu 3d": {"electrons_per_atom": 8.9, "centre_eV": -2.82, "lower_mark_eV": -5.5, "upper_mark_eV": -1.2}, "Sb 5s": {"electrons_per_atom": 0.6, "centre_eV": -10.56, "lower_mark_eV": -10.9, "upper_mark_eV": -4.4}, "Sb 5p": {"electrons_per_atom": 0.8, "centre_eV": -7.47, "lower_mark_eV": -8.2, "upper_mark_eV": -4.1}, "F 2p": {"electrons_per_atom": 5.6, "centre_eV": -4.09, "lower_mark_eV": -6.9, "upper_mark_eV": -1.6}}, "states_at_the_fermi_level_per_eV_per_atom": 0.37, "mean_states_per_eV_per_atom_in_ranges_from_the_fermi_level": {"−1.5 to 0 eV": 0.5, "−0.3 to 0 eV": 0.23, "0 to 0.3 eV": 0.21, "0 to 1.5 eV": 0.17}, "shares_at_the_fermi_level_percent": {"Cu 3d": 74, "F 2p": 21, "Sb 5p": 1, "the rest": 4}, "states_at_the_fermi_level_per_eV_per_atom_of_its_element": {"Cu 3d": 1.47, "Sb 5s": 0.004, "Sb 5p": 0.034, "F 2p": 0.1}}, "ground_state": {"method": "r²SCAN", "program": "our DFT code", "energy_above_hull_meV_per_atom": 71, "magnetic_order": "antiferromagnetic"}, "notes_on_the_results": {"notes": ["Within 1.5 eV of the Fermi level the density of states, per eV and atom and averaged over about 0.1 eV, is highest (2.50) at −1.45 eV. It stays above half of that from −1.63 to −1.27 eV, which reaches beyond those 1.5 eV. Unaveraged, it is under 0.002, as in a gap or a very light band, from about +0.23 to +0.78 eV.", "The remaining notes are on the crystal's structure and ground state.", "The ground state's Fermi level lies about 0.2 eV below a gap of about 0.6 eV, with 2 holes between them for every 32 atoms."]}, "run_times": {"this_property": ["Our DFT code, r²SCAN single point with density of states (32 atoms, 5×5×5 k-mesh, 9×9×9 k-mesh for the density of states, spin-polarised): 75 s on 16 vCPUs (AMD EPYC)."]}}